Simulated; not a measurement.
{"film": "amorphous La₂Si₂O₇", "gas": "Kr", "method": "Plane-wave PAW DFT in VASP 6.6.1, at Γ, in fixed periodic cells with one neutral molecule or atom of the gas. The learned potential PET-MAD-S 1.6, with D3, proposed the sites and paths, and chose the optimiser's steps. Any structure here was then relaxed on r²SCAN+rVV10's own forces, with a cutoff of 400 eV and VASP's standard PAW datasets for most non-metals. Those settings also gave the vibrations, and leave multiple bonds such as N₂'s about 1% too long. Energies are single points at those structures, with more accurate datasets and a cutoff of 600 eV, in r²SCAN+rVV10, rev-vdW-DF2, PBE0-D3(BJ) and r²SCAN. The last lacks long-range dispersion, and any of them may prefer another site or path than the first's. Spin is assumed to be absent. Energies have no zero-point or thermal term, unless they say so.", "cells": "The film is modelled by 6 periodic cells, with no surface, which were chosen from 8 for a low energy, a wide gap and few dangling bonds. First the learned potential PET-MAD-S 1.6 quenched them from the melt at a median of about 70 K/ps, with springs to keep hot anions from pairing. r²SCAN, in an earlier build of our DFT code, then aged each by keeping whichever of over 100 local disturbances lowered it, and r²SCAN+rVV10 relaxed it to zero stress. This case tried 5 of them, with their atoms relaxed again in VASP.", "check_against_measurements": "This case has no verdict of its own. r²SCAN+rVV10's medians, with zero-point energy, were compared with measurements by marks that were set beforehand. Plain, melt-quenched amorphous SiO₂ passes, against silica glass. For He, Ne, H₂, O₂, Ar and N₂ the barriers to diffusion are off by 0.11 eV (14%) on average, and the permeabilities, at 200 to 1,000 °C, by a factor of 5. With Kr too, the permeabilities' activation energies are off by 0.16 eV (19%). Ar's barriers are too high, and O₂'s and N₂'s too low. SiO₂ of ordinary density that was built by bond switching is too open: its permeabilities are about 30 times too high, and their activation energies just miss their mark of 25%. A looser set of four barriers to diffusion, whose real films may differ from these cells, is off by 44%, and misses its mark of 35%. He's in amorphous ZrSiO₄ is within 1%, and water's is too low by under 10% in SiO₂ and by about a quarter in porous SiCOH, but H₂'s in hydrogenated carbon is six times too high. Against membranes that probably have pores or defects, with no mark, the activation energies of He and H₂ in SiC:H are six to eight times too high, and in the most methylated SiCOH, He's is about 20% too high and CO₂'s a third of the measured one. So a deposited film may pass a gas far more easily than these cells do.", "known_errors": "These are of the barrier to permeation in r²SCAN+rVV10, with percentages of the values' mean size. A case's cells scatter by 0.42 eV (37%) on average, as a standard deviation, so a median of five is itself rough. In cells of 22 films, nearly all of light elements, eight k-points or single points in a second code (our DFT code) each moved it by under 0.01 eV (under 1%) on average. Relaxing at the final settings moved it by 0.02 eV (1%), mostly through one cell that fell by a fifth. In the learned potential, eight copies of the cell with one molecule lowered it by 0.04 eV (3%) on average, and by up to 0.12 eV, in the 20 that converged. A harder search from another seed gave the same value, to 0.03 eV, in 24 of 28 cells, a lower one in two, a higher one in one, and no path in one. ", "film_alone": {"atoms_in_a_cell": {"La": 20, "O": 70, "Si": 20}, "density_g_per_cm3": 4.71, "median_gap_at_Γ_eV": {"r²SCAN+rVV10": 4.51, "rev-vdW-DF2": 3.98, "PBE0-D3(BJ)": 6.59, "r²SCAN": 4.6}}, "definitions": "A cell's path is the lowest that was found on which the gas can go on without end, in any one direction, through the periodic film. A window is a narrow place between two voids, and a top is a maximum of the energy along a path. The barrier to permeation is the highest top's energy minus the free gas's, and is negative where the whole path lies below that. The barrier to diffusion is that top's energy minus the cell's lowest site's, for a gas that has come to equilibrium among the sites. The gas has to stay whole, with no new covalent bond, though it may bind to a metal's ion, and H₂O, NH₃, HF and H₂ to any cation. Nothing here includes pinholes, cracks, grain boundaries, pores wider than a cell or transport after a reaction, any of which can carry far more in a real film. The potential searched the windows, dropping any hop in which the gas reacts, and it alone shows that a path joins up. DFT converged those of its tops that could be the highest, and their rivals, and then relaxed to both sides of the highest. A ring is a loop of the film's bonds at that top. The gas is followed in straight lines from the top to the minima on both sides, and may cross the smallest ring well before or after the top, which counts only if that ring is still whole. A larger ring is also named if one was found around the gas at the top. A top's lowest vibration is taken for the one along the path, and is left out. The gas's vibrations are harmonic, with the film held. One whose force constant is negative or under 0.05 eV/Å² is listed as soft, and is raised to that wherever it's used. The film's strain energy is that of its atoms as they stand, with the gas taken away, minus the relaxed film's. Two of the film's atoms count as bonded up to 0.33 Å beyond their covalent radii's sum, but not a metal to a metal, Si or Ge, nor two cations that only share an edge. A bond is listed as broken or made only if their distance also changes by more than 0.5 Å.", "cells_with_a_value": 5, "doubts": ["Some of these results are doubtful; see the notes after them."], "median_barrier_to_permeation_eV": {"r²SCAN+rVV10": 3.37, "rev-vdW-DF2": 3.31, "PBE0-D3(BJ)": 3.43, "r²SCAN": 3.73}, "methods_with_dispersion_agree_on_that": {"on_the_sign": true, "spread_eV": 0.12, "as_a_percent_of_r²SCAN+rVV10's": 4}, "median_barrier_to_diffusion_eV": {"r²SCAN+rVV10": 3.03, "rev-vdW-DF2": 2.87, "PBE0-D3(BJ)": 2.81, "r²SCAN": 3.01}, "r²SCAN+rVV10's_medians_with_the_gas's_zero-point_energy_eV": {"permeation": 3.38, "diffusion": 3.03}, "rough_permeability": {"about": "By transition-state theory at each cell's highest top alone: (kT/h) × (q_top/q_gas) × exp(−E/kT) × L²/(3V) ÷ RT. E is the barrier to permeation with no zero-point energy, L the path's repeat and V the cell's volume. q_top is the partition function of the gas's vibrations there, less the lowest, and q_gas the free ideal gas's in a unit volume, both from the bottoms of their wells. Every method takes r²SCAN+rVV10's vibrations. For a dilute gas, the flux through a film is this times the difference in pressure, divided by the thickness. It leaves out other paths and tops, tunnelling, the film's own motion and any change in the film on heating. It's therefore uncertain by a power of ten at best, and by many where the barrier is high, the film is cold or the cells differ.", "median_log10_of_mol_per_m_s_Pa": {"25 °C": {"r²SCAN+rVV10": -71.3, "rev-vdW-DF2": -70.4, "PBE0-D3(BJ)": -72.9, "r²SCAN": -77.8}, "200 °C": {"r²SCAN+rVV10": -50.2, "rev-vdW-DF2": -49.6, "PBE0-D3(BJ)": -51.3, "r²SCAN": -54.4}, "400 °C": {"r²SCAN+rVV10": -39.6, "rev-vdW-DF2": -39.2, "PBE0-D3(BJ)": -40.4, "r²SCAN": -42.5}, "900 °C": {"r²SCAN+rVV10": -28.9, "rev-vdW-DF2": -28.6, "PBE0-D3(BJ)": -29.3, "r²SCAN": -30.5}}, "r²SCAN+rVV10's_in_each_cell": {"25 °C": [-68.9, -71.2, -71.8, -77.7, -71.3], "200 °C": [-48.8, -50.2, -50.6, -54.4, -50.1], "400 °C": [-38.6, -39.6, -39.8, -42.5, -39.4], "900 °C": [-28.2, -28.9, -28.9, -30.5, -28.6]}}, "by_cell": {"cell 1": {"search": "The potential tried 72 windows and relaxed 135 hops among 62 sites, in 70,137 force calls. The path repeats after 11.6 Å. DFT was run at 3 of its 14 tops, and at 13 of rival paths.", "highest_top": {"energy_above_the_free_gas_eV": {"r²SCAN+rVV10": 3.2, "rev-vdW-DF2": 3.16, "PBE0-D3(BJ)": 3.03, "r²SCAN": 3.55}, "r²SCAN+rVV10": {"it_is": "the highest of a few structures that were relaxed across the path, as no saddle converged near the proposed one", "zero-point_energy_above_the_free_gas's_eV": 0.02, "gas's_wavenumbers_per_cm": [120, 190], "nearest_contacts_Å": "Kr···O 2.85, Kr···La 2.85, Kr···O 2.86, Kr···O 2.91, Kr···O 2.95, Kr···O 3.00", "gas's_Bader_charge": 0.02, "from_its_centre_to_the_untouched_film's_nearest_atom_Å": 1.67, "film's_largest_move_Å": "O 1.62", "film's_strain_energy_eV": 2.32, "film's_bonds_changed": {"broken": {"La–O": 6}, "made": {"La–O": 7}}, "film's_atoms_within_4_Å_of_that_centre": "O -2.56 1.07 0.64; La 0.62 -0.53 2.74; O -0.53 -0.92 -2.66; O 2.32 1.68 -0.49; O 0.11 1.87 -2.28; O 1.31 -2.35 -1.32; Si 1.65 1.57 -1.96; O -0.52 2.85 1.02; O 1.95 -0.02 -2.38; Si 1.03 -1.37 -2.57; La -2.56 -1.15 -1.41; Si -1.86 1.99 1.75; O -0.07 -2.83 1.62; O -1.05 1.26 2.96; O -2.52 -2.23 0.91; O 3.13 -0.22 1.86; Si -1.60 -2.73 2.14; O 1.70 1.53 3.15"}}, "barrier_to_diffusion_eV": {"r²SCAN+rVV10": 2.11, "rev-vdW-DF2": 1.92, "PBE0-D3(BJ)": 2.02, "r²SCAN": 2.09}, "the_step_across_that_top_in_r²SCAN+rVV10": {"gas's_move_Å": 1.0, "film's_largest_move_Å": 1.6, "top_above_the_minima_on_its_two_sides,_at_the_relaxations'_settings_eV": [0.36, 0.32]}}, "cell 2": {"search": "The potential tried 71 windows and relaxed 146 hops among 65 sites, in 74,653 force calls. The path repeats after 11.1 Å. DFT was run at 3 of its 6 tops, and at 4 of rival paths.", "highest_top": {"energy_above_the_free_gas_eV": {"r²SCAN+rVV10": 3.33, "rev-vdW-DF2": 3.27, "PBE0-D3(BJ)": 3.43, "r²SCAN": 3.72}, "r²SCAN+rVV10": {"it_is": "a converged saddle", "zero-point_energy_above_the_free_gas's_eV": 0.02, "gas's_wavenumbers_per_cm": [130, 200], "nearest_contacts_Å": "Kr···O 2.71, Kr···O 2.74, Kr···O 2.84, Kr···O 2.86, Kr···O 2.86, Kr···La 2.87", "gas's_Bader_charge": 0.03, "from_its_centre_to_the_untouched_film's_nearest_atom_Å": 1.75, "film's_largest_move_Å": "O 1.52", "film's_strain_energy_eV": 2.1, "film's_bonds_changed": {"broken": {"La–O": 7}, "made": {"La–O": 7, "Si–O": 1}}, "film's_atoms_within_4_Å_of_that_centre": "O -1.64 -1.01 -1.91; O 2.13 0.80 -1.53; O 2.03 -0.08 1.99; O -1.81 1.47 1.65; O 0.86 -2.41 1.28; La -2.86 -0.13 0.17; O 0.16 2.61 -1.46; Si 1.08 -1.40 2.50; La 2.25 2.09 0.65; Si 1.18 1.70 -2.47; O -0.17 -0.64 3.17; La 2.45 -1.85 -1.10; O -2.38 2.07 -1.34; O -2.51 -2.26 1.12; O 0.28 1.03 -3.59; Si -1.32 3.23 -1.80"}}, "barrier_to_diffusion_eV": {"r²SCAN+rVV10": 2.76, "rev-vdW-DF2": 2.63, "PBE0-D3(BJ)": 2.74, "r²SCAN": 2.75}}, "cell 3": {"search": "The potential tried 72 windows and relaxed 132 hops among 56 sites, in 75,012 force calls. The path repeats after 12.1 Å. DFT was run at 2 of its 4 tops, and at 2 of rival paths.", "highest_top": {"energy_above_the_free_gas_eV": {"r²SCAN+rVV10": 3.37, "rev-vdW-DF2": 3.42, "PBE0-D3(BJ)": 3.46, "r²SCAN": 3.76}, "r²SCAN+rVV10": {"it_is": "the highest of a few structures that were relaxed across the path, as no saddle converged near the proposed one", "zero-point_energy_above_the_free_gas's_eV": 0.02, "gas's_wavenumbers_per_cm": [140, 190], "nearest_contacts_Å": "Kr···O 2.67, Kr···O 2.79, Kr···O 2.86, Kr···O 2.89, Kr···La 3.03, Kr···La 3.06", "gas's_Bader_charge": 0.02, "from_its_centre_to_the_untouched_film's_nearest_atom_Å": 1.63, "film's_largest_move_Å": "O 1.51", "film's_strain_energy_eV": 2.51, "film's_bonds_changed": {"broken": {"La–O": 6}, "made": {"La–O": 7}}, "film's_atoms_within_4_Å_of_that_centre": "O 0.54 0.17 2.61; O -1.90 0.87 -1.84; O 2.70 0.32 -0.87; O 1.20 -1.75 -1.96; La -1.36 -1.54 -2.24; La -2.00 2.31 -0.16; La 2.51 -0.74 1.65; O -1.83 -2.84 0.04; O -0.60 -2.57 2.34; La -1.63 -0.49 3.17; O 0.04 2.82 2.46; O -2.76 1.42 2.14; La 2.12 0.22 -3.13; Si 0.56 1.58 3.42; O 3.03 -2.38 0.07; Si 2.44 -2.63 -1.43"}}, "barrier_to_diffusion_eV": {"r²SCAN+rVV10": 3.41, "rev-vdW-DF2": 3.34, "PBE0-D3(BJ)": 3.45, "r²SCAN": 3.43}, "the_step_across_that_top_in_r²SCAN+rVV10": {"gas's_move_Å": 4.4, "film's_largest_move_Å": 1.1, "smallest_ring_found_that_the_gas_passes_through": "La₅O₅", "top_above_the_minima_on_its_two_sides,_at_the_relaxations'_settings_eV": [3.43, 0.67]}}, "cell 4": {"search": "The potential tried 74 windows and relaxed 138 hops among 64 sites, in 66,554 force calls. The path repeats after 11.6 Å. DFT was run at 2 of its 10 tops, and at 14 of rival paths. It found a dip beside the highest, and so searched on beyond that.", "highest_top": {"energy_above_the_free_gas_eV": {"r²SCAN+rVV10": 3.72, "rev-vdW-DF2": 3.69, "PBE0-D3(BJ)": 3.79, "r²SCAN": 4.1}, "r²SCAN+rVV10": {"it_is": "a converged saddle", "zero-point_energy_above_the_free_gas's_eV": 0.02, "gas's_wavenumbers_per_cm": [150, 200], "nearest_contacts_Å": "Kr···O 2.61, Kr···O 2.63, Kr···La 2.88, Kr···Si 2.89, Kr···O 2.94, Kr···O 3.03", "gas's_Bader_charge": 0.01, "from_its_centre_to_the_untouched_film's_nearest_atom_Å": 1.79, "film's_largest_move_Å": "O 1.60", "film's_strain_energy_eV": 2.38, "film's_bonds_changed": {"broken": {"La–O": 13}, "made": {"La–O": 11}}, "film's_atoms_within_4_Å_of_that_centre": "O -1.66 -1.53 1.32; O 0.84 -0.79 -2.37; La 0.92 2.66 0.63; Si -2.59 -0.18 1.27; O 2.68 1.18 0.28; O 0.87 2.40 -1.64; O 1.72 -1.17 2.21; O -2.09 1.20 1.94; O -3.09 -0.07 -0.30; La 2.87 -0.40 -1.35; La -1.02 -3.00 -0.57; O 1.29 -3.12 0.41; O 1.43 1.32 2.99; O -0.87 1.20 -3.28; Si 0.34 0.08 -3.58; Si 1.43 -2.73 1.98; Si -0.34 2.69 -2.63; O -1.70 3.14 -1.77"}}, "barrier_to_diffusion_eV": {"r²SCAN+rVV10": 3.35, "rev-vdW-DF2": 3.21, "PBE0-D3(BJ)": 3.42, "r²SCAN": 3.36}, "the_step_across_that_top_in_r²SCAN+rVV10": {"gas's_move_Å": 1.4, "film's_largest_move_Å": 1.4, "smallest_ring_found_that_the_gas_passes_through": "La₅SiO₆", "top_above_the_minima_on_its_two_sides,_at_the_relaxations'_settings_eV": [0.16, 0.12]}}, "cell 5": {"search": "The potential tried 71 windows and relaxed 128 hops among 75 sites, in 74,206 force calls. The path repeats after 16.4 Å. DFT was run at 2 of its 12 tops, and at 4 of rival paths.", "highest_top": {"energy_above_the_free_gas_eV": {"r²SCAN+rVV10": 3.37, "rev-vdW-DF2": 3.31, "PBE0-D3(BJ)": 3.21, "r²SCAN": 3.73}, "r²SCAN+rVV10": {"it_is": "a converged saddle", "zero-point_energy_above_the_free_gas's_eV": 0.02, "gas's_wavenumbers_per_cm": [130, 160], "nearest_contacts_Å": "Kr···O 2.78, Kr···O 2.90, Kr···O 2.91, Kr···O 2.92, Kr···O 2.93, Kr···O 3.07", "gas's_Bader_charge": -0.01, "from_its_centre_to_the_untouched_film's_nearest_atom_Å": 1.98, "film's_largest_move_Å": "O 1.56", "film's_strain_energy_eV": 2.5, "film's_bonds_changed": {"broken": {"La–O": 6, "Si–O": 1}, "made": {"La–O": 8, "Si–O": 1}}, "film's_atoms_within_4_Å_of_that_centre": "O -1.92 -1.03 -1.73; O -1.86 2.22 0.03; O 2.63 -1.17 0.47; O 2.47 1.47 -0.52; O 0.69 -2.51 1.35; O -1.99 0.56 2.27; Si 2.99 0.47 0.61; Si -1.68 2.01 1.64; Si 1.81 -1.56 2.03; Si -0.80 -1.00 -2.87; O 0.50 -1.87 -2.55; O 0.00 0.39 -3.18; La 0.36 3.22 -0.56; O -0.20 2.56 2.05; O 2.46 0.57 2.14; La -1.52 -2.01 2.40; O 0.76 -1.07 3.25; La 0.80 -3.32 -0.80; La -3.50 0.26 -0.41"}}, "barrier_to_diffusion_eV": {"r²SCAN+rVV10": 3.03, "rev-vdW-DF2": 2.87, "PBE0-D3(BJ)": 2.81, "r²SCAN": 3.01}, "the_step_across_that_top_in_r²SCAN+rVV10": {"gas's_move_Å": 0.1, "film's_largest_move_Å": 1.7, "top_above_the_minima_on_its_two_sides,_at_the_relaxations'_settings_eV": [1.42, 0.77]}}}, "notes_on_the_results": {"doubts": ["The search in cell 1 stopped at its limit, so a lower path is more likely to have been missed there.", "The relaxations from the two sides of cell 2's highest top ended in about the same place, so DFT hasn't shown what it joins.", "In cell 2, r²SCAN+rVV10 confirmed no saddle at 1 of the path's tops, and slid well aside and below the proposal there, so the value may be too low.", "The search in cell 2 stopped at its limit, so a lower path is more likely to have been missed there.", "The search in cell 3 stopped at its limit, so a lower path is more likely to have been missed there.", "At cell 4's highest top, the film's relaxation with the gas taken out failed, so that energy may include a settling of the film's own.", "In cell 4, r²SCAN+rVV10 failed at 1 of the proposed tops, which the path then had to avoid, so it may be too high.", "The search in cell 4 stopped at its limit, so a lower path is more likely to have been missed there.", "Across cell 5's highest top the gas's centre moves only 0.1 Å, so there it only turns or shifts, and a lower path may avoid that.", "The search in cell 5 stopped at its limit, so a lower path is more likely to have been missed there.", "At cell 5's lowest site, the film has settled 0.10 eV below its first form, even with the gas taken out, so that energy counts from the settled film."]}, "run_times": ["r²SCAN+rVV10 relaxation and vibrations of the free gas, in VASP (1 atoms): 47 s on 16 vCPUs (AMD EPYC).", "single points in r²SCAN+rVV10, then rev-vdW-DF2, then r²SCAN, then PBE0-D3(BJ), in VASP, 17 runs (1 to 111 atoms): 177 to 8,297 s each on 16 vCPUs (AMD EPYC, Intel Xeon).", "r²SCAN+rVV10 relaxation of the film alone, in VASP, 11 runs (110 atoms): 386 to 3,474 s each on 16 vCPUs (AMD EPYC, Intel Xeon).", "the search for sites and paths with the learned potential PET-MAD-S 1.6, 5 runs (111 atoms): 7,199 to 11,600 s each on 16 vCPUs (AMD EPYC, Intel Xeon).", "r²SCAN+rVV10 relaxation of the gas at a site, in VASP, 10 runs (111 atoms): 545 to 1,314 s each on 16 vCPUs (AMD EPYC, Intel Xeon).", "r²SCAN+rVV10 search for the saddle at a top, in VASP, 47 runs (111 atoms): 825 to 28,061 s each on 16 vCPUs (AMD EPYC, Intel Xeon).", "r²SCAN+rVV10 relaxations from both sides of the highest top, in VASP, 5 runs (111 atoms): 2,114 to 23,260 s each on 16 vCPUs (AMD EPYC, Intel Xeon).", "single points in r²SCAN+rVV10, in VASP, 10 runs (110 atoms): 490 to 2,284 s each on 16 vCPUs (AMD EPYC, Intel Xeon).", "r²SCAN+rVV10 vibrations of the gas in the held film, in VASP, 10 runs (111 atoms): 980 to 7,470 s each on 16 vCPUs (AMD EPYC, Intel Xeon).", "a search for the saddle at a top, in VASP, with no result as it passed its time limit, 3 runs: 28,804 s each on 16 vCPUs (AMD EPYC, Intel Xeon).", "r²SCAN+rVV10 search for the saddle at a top, in VASP, 3 runs (111 atoms): 1,113 to 28,016 s each on 32 vCPUs (AMD EPYC, Intel Xeon).", "a relaxation of the film alone, in VASP, with no result: 4,248 s on 16 vCPUs (Intel Xeon)."]}